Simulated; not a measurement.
{"formula": "Na2CuBe2O4", "space_group": "C2/m", "property": "refractive index and optical absorption", "method": {"name": "r²SCAN by independent particles, moved to HSE06's gap, without excitons, local fields, phonons or spin–orbit coupling", "program": "dft", "known_error": "We have no test on magnets, and in our tests on 54 other crystals with direct gaps over 1.2 eV, it missed the refractive index measured below the gap by 3% on average."}, "notes": ["The onsets share the error of HSE06's gap. In our tests on nine magnetic oxides of copper, HSE06's gap was always wider than the measured one, by 1.4 eV on average.", "The remaining notes are on the crystal's structure and ground state.", "r²SCAN binds monovalent Cu in oxides too weakly against divalent Cu and the metal, by about 0.1 eV for each Cu atom in our test against measurement. So it makes Cu₂O unstable against CuO and Cu, though the real one is stable.", "r²SCAN can choose the wrong magnetic order, or give one to a crystal that really has none."], "caution": "Some of these results are doubtful; see the notes after them.", "structure": {"cell": {"a": 13.62, "b": 2.83, "c": 5.05, "beta": 94.68}, "sites": [["Na", "4i", 0.1496, 0, 0.5765], ["Cu", "2a", 0, 0, 0], ["Be", "4i", 0.3115, 0, 0.9655], ["O", "4i", 0.2211, 0, 0.1865], ["O", "4i", 0.4184, 0, 0.1233]], "relaxed_in": "r²SCAN", "starting_structure": "a calculated one from the Alexandria database"}, "values": {"refractive_index_at_long_wavelengths": 1.68, "electronic_permittivity": 2.84, "refractive_index_at_589_nm": 1.72, "refractive_index_at_589_nm_by_polarisation": {"at 24° from c": 1.62, "at 19° from a": 1.72, "along b": 1.81}, "birefringence_at_long_wavelengths": 0.146, "birefringence_at_589_nm": 0.182, "abbe_number": 25, "onset_of_direct_absorption_at_1_per_μm_eV": 3.84, "onset_above_band_gap_eV": 0.1, "onset_of_direct_absorption_at_10_per_μm_eV": 3.9, "direct_absorption_at_589_nm_per_μm": 0, "efficiency_of_an_ideal_solar_cell_0.5_μm_thick_by_direct_absorption_percent": 0.2}, "ground_state": {"method": "r²SCAN", "program": "dft", "energy_above_hull_meV_per_atom": 33, "magnetic_order": "antiferromagnetic"}, "notes_on_the_results": {"notes": ["Every transition is moved up by 2.08 eV, which makes the least direct gap 3.84 eV, as in HSE06. The band gap in HSE06 is 3.73 eV, and without phonons nothing is absorbed between the two.", "The transition across r²SCAN's least direct gap is forbidden or nearly so: its Kane energy 2|p|²/m is under 0.01 eV. No transition at that point up to 3.0 eV higher has a mean Kane energy of 1 eV. But absorption is strong just above that gap, so the transition across the least direct gap doesn't describe the edge.", "Some polarisation reaches 1 per μm at 3.84 eV, but from 4.21 to 4.99 eV none does, and only at 5.39 eV do they all. The first polarisation lies at 30° from b and the last at 24° from c, 78° apart. In between, the strongest absorption falls back to 0.00 per μm, at 4.43 eV.", "Up to 11 eV, the mean ε₂, smoothed by 0.1 eV, has 5 peaks, of which the lowest in energy and the most prominent are 2.0 at 4.0 eV, 1.5 at 5.4 eV, 1.9 at 7.1 eV and 1.9 at 8.9 eV.", "The shift exceeds the gap that it corrects, so the strength of the absorption near the edge is uncertain. Where that absorption is strong, the index is uncertain too, even at long wavelengths. In a magnet one shift for all transitions is crude, and those within an ion's own shell, which colour many such crystals, are missing. Its magnetic order, with its orbitals, has less symmetry than the given structure, and so adds to any difference between polarisations. Domains, or warmth, would average that part out.", "A weaker band lies below the main absorption, and the onset at 1 per μm may be either's.", "The remaining notes are on the crystal's structure and ground state.", "Without a U, the gap in r²SCAN of a compound with moments on an open d shell can be several times too narrow."]}, "run_times": {"this_property": ["HSE06 single point with band energies (36 atoms, 3×3×3 k-mesh, bands at 7 k-points, spin-polarised): 92 s on 16 vCPUs (Intel Xeon).", "r²SCAN single point with independent-particle optics (36 atoms, 160 k-points, 80-point k-mesh for the optics, 222 bands, k·p interpolation between the k-points, spin-polarised): 3.0 min on 16 vCPUs (Intel Xeon).", "r²SCAN single point with independent-particle optics (36 atoms, 160 k-points, 1 k-point for the optics, 48 empty bands, spin-polarised): 2.0 min on 16 vCPUs (Intel Xeon).", "Together these used 1.8 vCPU-hours."]}}